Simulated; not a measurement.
{"formula": "TlPdScCl6", "space_group": "P312", "property": "magnetic ground state among collinear orders", "method": {"name": "r²SCAN+rVV10", "program": "dft", "known_error": "On insulators without a U in our tests, it told rightly whether a magnet has a net moment or is an antiferromagnet in 124 of 135, missed measured ordered moments by 0.4 μB on average, and gave an order to 9 of 22 that really have none. Its competing phases and elements may have used any of our builds. Put on one zero, their energies agreed within 0.13 meV per atom in nine of ten, but about one magnetic run in fifty ended in another state."}, "notes": ["The moments are spins alone, and a site's is that within a sphere whose radius is about 0.4 of its atom's shortest bond.", "The values with spin–orbit coupling rest on a further run, with no atom moved and the spins started along c. All the others leave it out.", "Without a U, the gap in r²SCAN+rVV10 of a compound with moments on an open d shell can be several times too narrow."], "caution": "Some of these results are doubtful; see the notes after them.", "values": {"magnetic_order": "antiferromagnetic", "kind_of_order_is_decided_in_this_method": true, "net_moment_μB_per_formula_unit": 0.0, "site_moments_μB": {"Pd": [1.24, -1.24], "Cl": [0.09, -0.09]}, "with_spin_orbit": {"sizes_of_spin_moments_μB": {"Pd": 1.23}}, "without_it_on_the_same_k_points": {"sizes_of_spin_moments_μB": {"Pd": 1.24}}, "list_of_orders": [{"order": "the ground state's order (spins opposed in 2/3 of the Pd–Pd pairs at 6.46 Å and all at 6.98 Å)", "energy_meV_per_magnetic_atom": -3.9}, {"order": "spins opposed in none of the Pd–Pd pairs at 6.46 Å and all at 6.98 Å", "energy_meV_per_magnetic_atom": -3.4}, {"order": "spins opposed in 2/3 of the Pd–Pd pairs at 6.46 Å and none at 6.98 Å", "energy_meV_per_magnetic_atom": -2.6}, {"order": "parallel spins", "energy_meV_per_magnetic_atom": 0}]}, "structure": {"cell": {"a": 6.458, "c": 6.982}, "sites": [["Tl", "1a", 0, 0, 0], ["Pd", "1d", "1/3", "2/3", 0.5], ["Sc", "1f", "2/3", "1/3", 0.5], ["Cl", "6l", 0.3682, 0.0033, 0.7059]], "relaxed_in": "r²SCAN+rVV10", "starting_structure": "a calculated one from the Alexandria database"}, "ground_state": {"method": "r²SCAN+rVV10", "program": "dft", "energy_above_hull_meV_per_atom": 59}, "notes_on_the_results": {"notes": ["By their coarse meshes of k-points, the list's energies can be several meV off.", "Spins are opposed in 2/3 of the Pd–Pd pairs at 6.46 Å and in all at 6.98 Å. The spins form alternating (101) layers, 4.4 Å apart. With its spins parallel, the net moment is 2.00 μB per formula unit, which counts the spin outside the spheres too.", "This is the lowest state found from five collinear starts. The list's distances and energies, per Pd, are from rougher runs with fewer k-points, on the structure relaxed from parallel spins. With the full k-points, and relaxed only where that promised a gain, this state lies 3.9 meV per Pd below parallel spins. Relaxing this order promised next to no gain, so its structure is the one to which the parallel start relaxed. The list leaves out the state without moments, which lies at +692."]}}